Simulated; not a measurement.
{"formula": "Sc4Ni2RhIn", "space_group": "R-3m", "property": "orbital make-up of the electronic states", "method": {"name": "r²SCAN, with Löwdin's projections of the states", "program": "our DFT code", "known_error": "In our tests on 61 crystals, our DFT code and VASP agreed within 0.05 eV on a centre and 1 point on a share nine times in ten, but another choice of orbitals often changes a share by 10 to 60% of itself, and typically moves a centre by 0.1 eV, or by 0.3 for an early metal's d and 0.7 for a metal's p."}, "notes": ["Our DFT code projects the states on free atoms' orbitals, made orthogonal by Löwdin's method, and our own script averages over energy, so counts and shares are approximate.", "A shell's centre is the mean energy of the middle 80% of its filled states, over all its element's atoms, and its marks are the means around their 10% and 90% points. Its count includes its share of the bonds, so a formally empty shell has one too.", "Energies are from the Fermi level, and states are counted down to −12 eV, or −17 for Sc 3d, In 5s and In 5p. A shell may have gaps between its marks, so its centre is a mean and needn't be a level. Weight in a distant band can pull a mark far out, and the centre too.", "Densities of states are of both spins, and are converged to about 5%, except beside narrow peaks and in dips. Those at the Fermi level are averaged over about 0.1 eV, so beside a steep edge they take in its tail.", "The rest of the states lies in shells that aren't named, such as most elements' outer s, or in no orbital, as between the atoms. Most metals' empty p shells aren't projected on, so their neighbours' counts and shares take in part of that weight.", "The d shell of Sc is wide enough to take in part of the neighbours' states, so its weight in the filled states and at the Fermi level can be too high.", "These states are calculated without spin–orbit coupling, which would split In 5p."], "caution": "The crystal's structure or ground state is in some doubt; see the notes after the results.", "structure": {"cell": {"a": 4.631, "c": 22.764}, "sites": [["Sc", "6c", 0, 0, 0.1165], ["Sc", "6c", 0, 0, 0.369], ["Ni", "6c", 0, 0, 0.2471], ["Rh", "3a", 0, 0, 0], ["In", "3b", 0, 0, 0.5]], "relaxed_in": "r²SCAN", "starting_structure": "a calculated one from the Alexandria database"}, "values": {"filled_shells": {"Sc 3d": {"electrons_per_atom": 1.9, "centre_eV": -2.09, "lower_mark_eV": -4.0, "upper_mark_eV": -0.4}, "Ni 3d": {"electrons_per_atom": 8.8, "centre_eV": -1.93, "lower_mark_eV": -2.8, "upper_mark_eV": -1.1}, "Rh 4d": {"electrons_per_atom": 8.4, "centre_eV": -2.95, "lower_mark_eV": -3.7, "upper_mark_eV": -1.7}, "In 5s": {"electrons_per_atom": 1.3, "centre_eV": -6.2, "lower_mark_eV": -7.5, "upper_mark_eV": -3.0}, "In 5p": {"electrons_per_atom": 2.9, "centre_eV": -2.36, "lower_mark_eV": -4.6, "upper_mark_eV": -0.5}}, "states_at_the_fermi_level_per_eV_per_atom": 0.31, "mean_states_per_eV_per_atom_in_ranges_from_the_fermi_level": {"−1.5 to 0 eV": 0.66, "−0.3 to 0 eV": 0.56, "0 to 0.3 eV": 0.48, "0 to 1.5 eV": 0.81}, "shares_at_the_fermi_level_percent": {"Sc 3d": 44, "Ni 3d": 25, "In 5p": 13, "Rh 4d": 6, "the rest": 12}, "states_at_the_fermi_level_per_eV_per_atom_of_its_element": {"Sc 3d": 0.27, "Ni 3d": 0.3, "Rh 4d": 0.15, "In 5s": 0.008, "In 5p": 0.32}}, "ground_state": {"method": "r²SCAN", "program": "our DFT code", "energy_above_hull_meV_per_atom": 75, "magnetic_order": "antiferromagnetic"}, "notes_on_the_results": {"notes": ["Within 1.5 eV of the Fermi level the density of states, per eV and atom and averaged over about 0.1 eV, is highest (1.18) at the lower end of that range. Within 1.5 eV of the Fermi level it is lowest (0.30) at +0.05 eV.", "The remaining notes are on the crystal's structure and ground state.", "Only some starts reach its moments, and DFT often gives such a metal moments that the real one lacks, so this one's may not be real."]}, "run_times": {"this_property": ["Our DFT code, r²SCAN single point with density of states (8 atoms, 9×9×9 k-mesh, 17×17×17 k-mesh for the density of states, spin-polarised): 2.0 min on 16 vCPUs (AMD EPYC)."]}}